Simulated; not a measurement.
{"formula": "KAg3TiS4", "space_group": "P-43m", "property": "relaxed structure and formation energy", "method": {"name": "r²SCAN+rVV10", "program": "dft"}, "notes": ["A learned potential took the relaxation's first steps, and DFT finished it. No distortion of lower symmetry was looked for, except any that an order of spins or orbitals brings, so the crystal may be unstable against one.", "The hull is built from a list of measured and predicted phases of these elements, in the same method. Most of those were relaxed by a learned potential and then loosely by DFT, which in a few left the potential's cell as it was.", "In our tests the cohesive energies of 22 transition metals missed by 0.4 eV per atom on average, and a compound carries its elements' errors in proportion.", "The formation energy is relative to bcc K, fcc Ag, ω-Ti (lower in r²SCAN+rVV10 than its usual form) and orthorhombic S₈.", "Our list of phases has no other structure of this formula, so none was compared.", "r²SCAN+rVV10 puts Cu's and Ag's filled d levels too high, so such a compound's gap is typically 0.6 to 1.1 eV too narrow, and can close."], "values": {"formation_energy_eV_per_atom": -0.843, "energy_above_hull_meV_per_atom": 9, "cohesive_energy_eV_per_atom": 3.92, "band_gap_eV": 1.72, "gap_is_direct": false, "least_direct_gap_eV": 2.17, "density_g_per_cm3": 3.91, "volume_Å3_per_atom": 25.45, "magnetic_order": "none", "dimensions_of_bonding": 3, "is_polar": false, "nearest_neighbours_Å": {"Ti–S": 2.29, "Ag–S": 2.55, "K–S": 3.01}, "neighbours": {"K": "4 S at 3.01 Å [KS₄ tetrahedron]", "Ag": "4 S at 2.55 Å and 2 Ti at 3.06 Å [AgS₄ tetrahedron, angles 94 to 118°]", "Ti": "4 S at 2.29 Å and 6 Ag at 3.06 Å [TiS₄ tetrahedron]", "S": "1 Ti at 2.29 Å, 3 Ag at 2.55 Å and 1 K at 3.01 Å"}, "lowest_mixture_of_other_formulas": [{"formula": "KAg5S3", "space_group": "P-62c", "share_of_atoms": 0.5, "formation_energy_eV_per_atom": -0.383, "structure_is_from": "the Materials Project"}, {"formula": "TiS2", "space_group": "P-3m1", "share_of_atoms": 0.25, "formation_energy_eV_per_atom": -1.515, "structure_is_from": "the Materials Project"}, {"formula": "K2Ag2TiS4", "space_group": "P4_2/mcm", "share_of_atoms": 0.25, "formation_energy_eV_per_atom": -1.125, "structure_is_from": "OQMD"}], "energy_above_that_mixture_meV_per_atom": 9}, "structure": {"cell": {"a": 6.118}, "sites": [["K", "1a", 0, 0, 0], ["Ag", "3c", 0, 0.5, 0.5], ["Ti", "1b", 0.5, 0.5, 0.5], ["S", "4e", 0.2837, 0.2837, 0.2837]], "relaxed_in": "r²SCAN+rVV10", "before_relaxation": {"source": "a calculated one, made by putting other elements into a structure from the Materials Project or the Crystallography Open Database and relaxing it with the learned potential PET-OMat", "space_group": "P-43m", "cell": {"a": 6.199}, "sites": [["K", "1a", 0, 0, 0], ["Ag", "3c", 0, 0.5, 0.5], ["Ti", "1b", 0.5, 0.5, 0.5], ["S", "4e", 0.2854, 0.2854, 0.2854]]}}, "notes_on_the_results": {"notes": ["Through its 4 S, Ag shares edges with 2 Ti, and corners with 8 Ag (Ag–S–Ag 116°). Through its 4 S, Ti shares edges with 6 Ag. That count leaves out K.", "The relaxed crystal is itself among the listed phases, one from OQMD.", "No moments survive from a start with parallel spins.", "The band gap is indirect, from R to Γ. The least direct gap lies at a point near k = (0.5, 0.5, 0.32). Here k is in the reciprocal axes of the conventional cell."], "on_the_method": {"known_error": "On compounds with a large volume per atom in our tests, it missed measured formation enthalpies by 0.06 eV per atom and volumes by 1.7% on average. Its competing phases and elements may have used any of our builds. Put on one zero, their energies agreed within 0.13 meV per atom in nine of ten, but about one magnetic run in fifty ended in another state."}}, "run_times": {"relaxation_and_ground_state": ["The learned potential PET-MAD, first guess at the structure, which DFT may not use (9 atoms): 13 s on 4 vCPUs (AMD EPYC).", "r²SCAN+rVV10 single point, 2 runs (9 atoms): 18 s (256 k-points) and 19 s (54 k-points, spin-polarised) on 4 vCPUs (Intel Xeon).", "r²SCAN+rVV10 relaxation (9 atoms, 54 k-points, 4 steps): 18 s on 4 vCPUs (Intel Xeon).", "r²SCAN+rVV10 single point with band energies, 2 runs (9 atoms, 54 k-points): 18 s (bands at 11 k-points) and 21 s (bands at 19 k-points) on 4 vCPUs (Intel Xeon).", "Together these used 7.1 vCPU-minutes."]}}